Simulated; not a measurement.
{"series": "RuF5*, on the clean faces of conductors", "what_changes": "the face", "about": "These values are gathered from the members' own records, and the series may have further members that aren't given here. A pair of members is compared in the methods that have both. The methods disagree on it if two put it in opposite orders, each by more than any stated margin, and it's otherwise too close to tell if one is within that margin. Signs are counted likewise. A percentage is null where the mean size is within the margin. Agreement between methods doesn't show that they're right.", "quantities": [{"quantity": "the energy of RuF5(g) → RuF5*, in eV", "methods_and_checks": ["Plane-wave PAW DFT. rev-vdW-DF2 made the structures and vibrations, from starts that learned potentials proposed, and r²SCAN+rVV10, optB88-vdW and RPBE are single points on those structures. optB88-vdW is close kin to rev-vdW-DF2, so their agreement shows little, and RPBE has no dispersion, so it binds large fragments too weakly. A star marks what is adsorbed. Each fragment is alone in its cell on a clean face, where a film that grows is crowded and rough. Energies are electronic, with no zero-point energy unless they say so. Against 9 binding energies of H, O and small molecules on Ru, Rh and Ir, derived from measurements, the mean absolute error was 0.33 eV (29% of the mean size) in rev-vdW-DF2, 0.49 (43%) in r²SCAN+rVV10, 0.33 (29%) in optB88-vdW and 0.29 (25%) in RPBE. In rev-vdW-DF2, all of them were too strong. RPBE's error is mostly that of NH₃ and two alkanes, which it binds too weakly or not at all. In rev-vdW-DF2, 7 differences between them of over 0.2 eV (0.61 on average) were 25% off, and 100% had the right sign. So rev-vdW-DF2 missed our pass mark (0.2 eV and 25%, with differences under 50% off and 85% right in sign). Trends between faces are barely tested. No measured case had a halogen, a precursor or a large ligand, or was on Mo or a compound. In all 26 whole reactions that were checked against tabulated enthalpies (of metal halides, carbonyls and RuO₄), all four methods put the way from the gaseous precursor to the film too far uphill, by a mean 1.6 to 1.9 eV a molecule (47% to 57% of the mean size). Their spread doesn't show this error, and how it's shared among the steps is unknown."], "members": [{"member": "CsCl-type RuSi(110)", "note": "In DFT 1 of its 5 starts didn't stay whole, and the lowest of those became RuF4* + F*, so this minimum may be a high and short-lived one, whose energy is no guide to how strongly the face binds it.", "rev-vdW-DF2": -4.15, "r²SCAN+rVV10": -4.54, "optB88-vdW": -4.68, "RPBE": -3.16}, {"member": "Ru(0001)", "rev-vdW-DF2": -4.43, "r²SCAN+rVV10": -4.91, "optB88-vdW": -4.51, "RPBE": -2.82}, {"member": "RuAl(100)", "rev-vdW-DF2": -8.92, "r²SCAN+rVV10": -9.21, "optB88-vdW": -9.2, "RPBE": -7.77}, {"member": "RuAl(110)", "rev-vdW-DF2": -5.42, "r²SCAN+rVV10": -5.55, "optB88-vdW": -5.67, "RPBE": -3.82}], "agreement": {"margin": 0.05, "all methods but RPBE": {"on_each_member's_sign": {"agree": 4, "disagree": 0}, "on_each_pair's_order": {"agree": 5, "disagree": 1}}, "all methods": {"on_each_member's_sign": {"agree": 4, "disagree": 0}, "on_each_pair's_order": {"agree": 5, "disagree": 1}}, "r²SCAN+rVV10 against rev-vdW-DF2": {"on_each_member's_sign": {"agree": 4, "disagree": 0}, "on_each_pair's_order": {"agree": 6, "disagree": 0}, "mean_difference": -0.323, "mean_absolute_difference_as_percent_of_the_mean_size": 5.6, "mean_absolute_difference_in_changes_between_members_as_percent_of_their_mean_size": 7.5}, "optB88-vdW against rev-vdW-DF2": {"on_each_member's_sign": {"agree": 4, "disagree": 0}, "on_each_pair's_order": {"agree": 5, "disagree": 1}, "mean_difference": -0.285, "mean_absolute_difference_as_percent_of_the_mean_size": 5.0, "mean_absolute_difference_in_changes_between_members_as_percent_of_their_mean_size": 9.0}, "RPBE against rev-vdW-DF2": {"on_each_member's_sign": {"agree": 4, "disagree": 0}, "on_each_pair's_order": {"agree": 5, "disagree": 1}, "mean_difference": 1.34, "mean_absolute_difference_as_percent_of_the_mean_size": 23.3, "mean_absolute_difference_in_changes_between_members_as_percent_of_their_mean_size": 15.1}}}]}